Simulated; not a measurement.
{"formula": "WB2", "space_group": "P6_3/mmc", "property": "the elastic constants, and the bulk, shear and Young's moduli", "method": {"name": "small strains, starting from the crystal as relaxed in r²SCAN+rVV10", "program": "our DFT code", "run_in": "r²SCAN+rVV10", "as_run": ["Our DFT code strained the relaxed crystal, in r²SCAN+rVV10."], "in_general": "The cell is strained slightly along each independent direction, its atoms are relaxed, and the elastic constants are read from the stresses, in the ground state's own method and magnetic order. The moduli are Hill's means for a dense polycrystal at 0 K. They say how a perfect crystal gives at first, and nothing of when it yields or breaks. Our DFT code, VASP or ABINIT gives the forces and stresses, and our own scripts fit the constants to them. Outside our DFT code they also relax the atoms, and they correct VASP's stress for its cutoff.", "caveats": ["This compound was long called W₂B₅, but is now known to be W₂B₄."]}, "notes": ["Our DFT code strained the relaxed crystal, in r²SCAN+rVV10."], "values": {"bulk_modulus_in_GPa": 341, "shear_modulus_in_GPa": 242, "Young's_modulus_in_GPa": 587}, "structure": {"cell": {"a": 3.005, "c": 13.956}, "sites": [["W", "4f", "1/3", "2/3", 0.6354], ["B", "2b", 0, 0, 0.25], ["B", "2c", "1/3", "2/3", 0.25], ["B", "4f", "1/3", "2/3", 0.0233]], "relaxed_in": "r²SCAN+rVV10", "starting_structure": "a calculated one from the Materials Project"}, "notes_on_the_results": {"notes": ["Elastic constants in GPa (atoms relaxed under strains of about 2%, x along a and y in the plane of a and b): C₁₁ = 631, C₁₂ = 150, C₁₃ = 199, C₃₃ = 725, C₄₄ = 246.", "A polycrystal, by Hill's mean: bulk modulus 341 GPa, shear modulus 242 GPa, Young's modulus 587 GPa, Poisson's ratio 0.21."]}, "run_times": {"this_calculation": ["Our DFT code, r²SCAN+rVV10 relaxation in a fixed cell for the elastic constants, 4 runs (12 atoms, 2,420 k-points): from 15 s (5 steps) to 2.0 min (4 steps) on 16 vCPUs, summing to 4.1 min."]}}